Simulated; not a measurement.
{"formula": "KTl2NbO4", "space_group": "Pmn2_1", "property": "spin–orbit splittings at the band edges", "method": {"name": "r²SCAN with spin–orbit coupling", "program": "dft", "known_error": "In our tests on 11 semiconductors with no atom heavier than tellurium, r²SCAN's split-off energies were typically 5% under the measured ones (in Carrier and Wei, arXiv:cond-mat/0403409), while its gaps are usually too narrow, and its spin splittings have had only one test against measurement (Sakano et al., arXiv:1205.3005)."}, "notes": ["The bands, and so the gap, were made self-consistent with spin–orbit coupling, with no atom moved.", "Coordinates of k are in the reciprocal axes of the conventional cell.", "The remaining notes are on the crystal's structure and ground state.", "The gap in r²SCAN+rVV10 is typically 20 to 30% too narrow, by our tests.", "With spin–orbit coupling a gap in r²SCAN+rVV10 is usually too narrow, so it needn't be nearer the real one than the gap without."], "structure": {"cell": {"a": 7.912, "b": 7.622, "c": 5.712}, "sites": [["K", "2a", 0, 0.1684, 0], ["Tl", "4b", 0.2601, 0.3392, 0.5018], ["Nb", "2a", 0, 0.8966, 0.4921], ["O", "2a", 0, 0.1418, 0.5216], ["O", "2a", 0, 0.8399, 0.174], ["O", "4b", 0.189, 0.8086, 0.6366]], "relaxed_in": "r²SCAN+rVV10", "starting_structure": "a calculated one from the Alexandria database"}, "values": {"r²SCAN_gap_without_the_coupling_eV": 2.54, "r²SCAN_gap_with_the_coupling_eV": 2.44, "valence_top_at": "Γ", "conduction_bottom_at": "near k = (0, 0.5, 0.27)", "valence_spin_splitting_meV": 0, "valence_spin_splitting_coefficient_α_eV_Å": "under 0.05", "conduction_spin_splitting_meV": 0}, "ground_state": {"method": "r²SCAN+rVV10", "program": "dft", "energy_above_hull_meV_per_atom": 93, "magnetic_order": "none"}, "notes_on_the_results": {"notes": ["Without the coupling, neither edge is a threefold level that lies clear of the other bands, so no split-off energy is given.", "Spins at the valence edge: the band's two branches lie within 1 meV of each other. Near Γ they have no splitting that is linear in k, or one with a coefficient under 0.05 eV Å. The fit gives about 0.035, which is too small to be resolved here.", "Spins at the conduction edge: the band's two branches lie within 1 meV of each other. The edge is a valley away from the k-points at which time reversal makes them meet, so it has no linear coefficient. Of such points the band comes nearest to the edge at Γ, 87 meV higher, near which its branches part by 2αk, with α of 0.08 eV Å along [1 0 0], under 0.05 along [0 1 0], and next to nothing at right angles to both."]}, "run_times": {"this_property": ["r²SCAN single point, 2 runs (16 atoms): 18 s (36 k-points) and 32 s (120 k-points) on 4 vCPUs (Intel Xeon).", "r²SCAN single point with band energies (16 atoms, 36 k-points, bands at 55 k-points): 17 s on 16 vCPUs (Intel Xeon).", "r²SCAN single point with band energies, 2 runs (16 atoms, 36 k-points): 20 s (bands at 7 k-points) and 21 s (bands at 18 k-points) on 4 vCPUs (Intel Xeon).", "r²SCAN+SOC single point with band energies (16 atoms, 36 k-points, with a search for the band edges over many further k-points): 42 s on 16 vCPUs (AMD EPYC).", "Together these used 22 vCPU-minutes."]}}